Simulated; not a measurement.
{"material": "amorphous SiO₂/largely crystalline HfO₂ with an oxide layer of 75% Ta and 25% Nb", "family": "dipole layers between amorphous silica and largely crystalline hafnia", "design": {"dopant": "Ta", "codopant": "Nb", "share": 25}, "added_cations_1e14_per_cm2": {"Nb": 1.81, "Ta": 5.44}, "method": "Learned potentials made this structure. NEP89 quenched the two films, and PET-MAD relaxed them, and then, with every mass set to 25 u, melted the middle of the stack at 5000 K, held it at 3200 K for 4.5 ps, cooled it to 1400 K in 9 ps and then to 100 K, and relaxed it. r²SCAN at 500 eV (PAW, Γ point, dipole correction) then relaxed it for up to 12 steps, towards 0.12 eV/Å. Atoms tagged 0 stayed where the potentials put them, and those tagged 2 moved as one body. The undoped stacks' and crystalline oxides' values were calculated beforehand in the DFT code, with the same PAW files. A threshold shift is the vacuum step of a blank, which is the same stack with a layer of HfO₂, less this stack's.", "check_against_measurements": "This method missed its check: for six elements, differences between mean shifts were 0.32 V off, where 0.25 was allowed and predicting no change gives 0.44. That supports a large change's direction, and not its size. The other quantities are unchecked. No measured shift was compared for Nb.", "limits": "There is no silicon channel, gate metal or fixed charge, and the layer was put at the interface by hand. The potentials have no explicit long-range electrostatics. PET-MAD's energies favour large dipoles more than r²SCAN's do, so it probably exaggerates differences between layers. The slab's free faces can set its gap. The melt's height is fixed by an assumed volume for each oxide, which the added thickness mostly repeats.", "note": "This is one small glass. Its step scatters from glass to glass by 0.6 to 1.2 V, depending on the layer, so only the mean of many is a prediction. A state's shares are as the DFT code divides it among the atoms, and another division would give other shares.", "zero_of_the_shifts": "The blank only adds HfO₂ to HfO₂, which should shift nothing, yet its vacuum step lies 0.26 ± 0.05 V from that of the stack with no layer, for an unknown cause. So the zero of these shifts is unsure by about that much, and those from the blank were mostly more negative than the measured ones. This layer's mean shift is negative from the blank and positive from the stack with no layer, so the calculation doesn't show which way it moves a threshold.", "threshold_shift_of_all_cells_V": {"mean": -0.196, "standard_error": 0.076, "cells": 127, "mean_from_the_stack_with_no_layer": 0.067}, "r2SCAN": {"vacuum_step_hafnia_less_silica_eV": -1.893, "slab_gap_eV": 3.647, "highest_filled_state_shares": {"O": 0.94, "Si": 0.02, "Hf": 0.0, "Ta": 0.04, "Nb": 0.0}, "lowest_empty_state_shares": {"O": 0.33, "Si": 0.0, "Hf": 0.09, "Ta": 0.12, "Nb": 0.46}, "threshold_shift_V": 0.068, "largest_force_left_eV_per_angstrom": 0.624, "dopants": {"Nb": {"effective_coordination_number": 4.38, "oxygen_bond_angstrom": 1.909, "share_of_its_oxygens_on_Si": 0.0, "share_of_its_oxygens_on_Hf": 0.67}, "Ta": {"effective_coordination_number": 4.91, "oxygen_bond_angstrom": 1.93, "share_of_its_oxygens_on_Si": 0.15, "share_of_its_oxygens_on_Hf": 0.54}}, "Si_O_Si_bridges": 46, "oxygens_on_one_Si": 4, "O_O_bonds": 0}, "structure_from_the_learned_potentials": {"cell_angstrom": [10.5, 10.5, 30.0], "elements": "O Si O O O O O O Si Si O O O Si O O O Si O O Si O O O Si Si O Si Si Si Si O O O O O O Si Si O Si O Si O O O O O Si Si O O O Si O O O Si O O Si O Si O O Si Si O O O O O Hf O O O Hf O O O O O O O O O Hf O Hf O O O O O O O Hf O O O O O Hf O Hf O O O Hf O Hf Hf Hf O O O Hf O Hf Hf O O O Hf Hf O Hf O Hf O O Hf O O O Hf O Hf Hf Hf O Hf O O O O Ta O O O Ta O O O Ta Nb O Ta O O O O O O O Ta O Nb O Ta O O", "tags": "1100001100011111010100011011000110001000100101011100010010010101011010002121112222112222121221221112211112122222121211112112212221221111121221111111111111111111111111111111", "positions_angstrom": [[9.192, 4.194, 12.863], [0.732, 1.266, 9.447], [7.84, 9.416, 5.831], [8.157, 5.403, 7.62], [1.144, 0.239, 6.078], [3.814, 4.537, 5.818], [6.729, 8.924, 10.569], [6.848, 0.935, 9.821], [5.002, 1.686, 6.353], [2.759, 5.348, 6.781], [5.724, 2.92, 5.607], [0.207, 9.916, 12.762], [4.556, 10.376, 10.272], [4.284, 0.248, 11.87], [7.243, 5.399, 11.799], [5.744, 7.333, 12.409], [7.448, 3.324, 9.128], [8.816, 5.237, 11.696], [1.737, 1.59, 8.2], [2.908, 10.108, 12.427], [8.158, 5.497, 5.992], [0.932, 2.723, 5.88], [3.029, 6.828, 6.199], [9.124, 4.9, 10.108], [0.364, 7.05, 11.055], [9.995, 9.21, 8.883], [10.025, 8.152, 10.124], [1.321, 3.897, 10.994], [6.322, 9.556, 6.397], [4.019, 7.942, 6.815], [8.679, 4.283, 8.67], [5.26, 5.891, 10.171], [9.646, 6.599, 12.043], [1.177, 5.092, 6.68], [6.14, 9.698, 8.015], [0.122, 8.522, 5.835], [10.061, 9.236, 15.272], [4.744, 5.787, 8.677], [5.435, 4.437, 6.062], [9.903, 0.354, 8.933], [5.722, 5.835, 11.723], [5.652, 0.36, 5.736], [0.051, 3.935, 6.457], [3.204, 2.17, 16.8], [9.838, 3.474, 7.852], [5.257, 3.078, 10.218], [8.956, 8.503, 7.871], [1.364, 0.207, 10.518], [1.484, 9.69, 11.793], [6.238, 2.312, 9.228], [4.578, 7.365, 8.251], [5.369, 8.294, 5.983], [9.338, 4.465, 5.504], [6.476, 8.798, 12.19], [8.583, 6.984, 5.592], [2.973, 9.179, 6.724], [0.521, 2.753, 10.09], [1.333, 9.26, 6.681], [5.412, 1.902, 7.898], [2.903, 3.71, 10.778], [9.041, 8.372, 6.249], [5.481, 9.993, 12.67], [1.845, 1.586, 6.58], [7.873, 9.163, 12.996], [5.596, 4.886, 7.624], [4.29, 3.305, 11.471], [6.041, 10.043, 9.604], [3.397, 1.702, 6.17], [1.055, 5.541, 10.734], [3.217, 5.222, 8.363], [0.969, 8.95, 8.238], [6.674, 5.241, 5.363], [6.357, 7.726, 24.211], [0.984, 9.343, 20.512], [10.313, 5.987, 24.584], [8.417, 4.571, 18.712], [4.161, 8.441, 16.77], [9.382, 2.563, 20.93], [2.255, 9.484, 24.631], [5.06, 9.475, 24.58], [2.573, 4.228, 22.807], [10.354, 4.239, 22.621], [3.753, 9.41, 20.836], [3.728, 6.183, 20.974], [2.256, 5.978, 24.625], [7.829, 0.729, 22.82], [6.355, 0.726, 24.207], [7.501, 9.48, 24.637], [0.143, 4.374, 20.463], [10.36, 0.73, 22.624], [8.135, 7.503, 19.473], [10.305, 2.491, 24.575], [2.579, 0.728, 22.816], [1.044, 1.723, 14.856], [5.11, 7.72, 22.622], [7.832, 7.733, 22.826], [7.76, 9.494, 19.169], [2.882, 8.671, 18.312], [6.299, 0.216, 18.433], [5.103, 4.225, 22.614], [2.249, 2.482, 24.626], [3.763, 0.889, 19.041], [5.285, 0.829, 20.388], [8.931, 0.728, 19.012], [2.212, 2.69, 18.645], [10.362, 7.744, 22.631], [1.363, 0.597, 17.777], [7.826, 4.234, 22.814], [3.694, 5.977, 23.098], [7.496, 2.48, 24.626], [8.944, 5.983, 23.11], [1.106, 4.232, 24.204], [10.147, 4.913, 17.372], [5.109, 0.722, 22.619], [9.028, 9.471, 20.929], [5.058, 5.971, 24.576], [5.128, 7.627, 20.421], [2.954, 9.773, 15.737], [10.059, 7.596, 20.295], [7.067, 6.101, 18.31], [5.054, 2.478, 24.573], [8.07, 9.069, 17.177], [10.355, 8.558, 18.388], [1.111, 7.733, 24.214], [1.106, 0.732, 24.209], [0.066, 3.231, 18.704], [3.695, 9.479, 23.103], [7.501, 5.976, 24.635], [8.939, 2.484, 23.101], [5.988, 5.69, 20.03], [10.311, 9.491, 24.595], [3.69, 2.479, 23.096], [4.046, 2.422, 21.06], [3.458, 6.962, 15.751], [6.986, 2.432, 17.399], [8.073, 2.605, 19.051], [1.349, 4.779, 14.38], [6.351, 4.227, 24.202], [10.246, 0.656, 20.566], [8.948, 9.483, 23.115], [2.58, 7.731, 22.819], [4.401, 4.324, 20.456], [2.162, 4.079, 20.144], [6.259, 9.395, 20.577], [1.541, 1.327, 20.126], [5.434, 1.86, 15.607], [2.454, 10.019, 19.502], [4.828, 4.602, 12.351], [9.369, 5.89, 21.124], [0.319, 5.993, 19.196], [2.108, 0.855, 16.091], [5.486, 7.662, 18.365], [0.64, 6.56, 16.393], [8.0, 0.435, 15.299], [2.248, 5.47, 15.778], [9.667, 8.107, 16.769], [1.553, 8.055, 11.559], [10.402, 3.216, 13.987], [8.661, 6.447, 16.945], [6.086, 4.964, 16.996], [1.744, 4.366, 17.25], [9.788, 3.828, 15.727], [1.057, 3.296, 12.461], [3.909, 4.35, 15.589], [4.257, 1.85, 12.216], [6.575, 0.608, 16.46], [6.556, 2.36, 20.257], [5.031, 3.436, 16.705], [9.363, 1.603, 13.504], [9.182, 10.268, 13.871], [5.592, 9.576, 16.034], [4.235, 3.645, 18.53]]}, "structure_after_r2SCAN": {"cell_angstrom": [10.5, 10.5, 30.0], "elements": "O Si O O O O O O Si Si O O O Si O O O Si O O Si O O O Si Si O Si Si Si Si O O O O O O Si Si O Si O Si O O O O O Si Si O O O Si O O O Si O O Si O Si O O Si Si O O O O O Hf O O O Hf O O O O O O O O O Hf O Hf O O O O O O O Hf O O O O O Hf O Hf O O O Hf O Hf Hf Hf O O O Hf O Hf Hf O O O Hf Hf O Hf O Hf O O Hf O O O Hf O Hf Hf Hf O Hf O O O O Ta O O O Ta O O O Ta Nb O Ta O O O O O O O Ta O Nb O Ta O O", "tags": "1100001100011111010100011011000110001000100101011100010010010101011010002121112222112222121221221112211112122222121211112112212221221111121221111111111111111111111111111111", "positions_angstrom": [[9.058, 4.112, 12.614], [0.734, 1.249, 9.439], [7.84, 9.416, 5.831], [8.157, 5.403, 7.62], [1.144, 0.239, 6.078], [3.814, 4.537, 5.818], [6.682, 8.894, 10.557], [6.815, 0.929, 9.842], [5.002, 1.686, 6.353], [2.759, 5.348, 6.781], [5.724, 2.92, 5.607], [0.14, 9.858, 12.662], [4.521, 10.355, 10.267], [4.262, 0.225, 11.866], [7.201, 5.506, 11.73], [5.654, 7.338, 12.43], [7.448, 3.324, 9.128], [8.754, 5.311, 11.598], [1.737, 1.59, 8.2], [2.874, 10.098, 12.424], [8.158, 5.497, 5.992], [0.932, 2.723, 5.88], [3.029, 6.828, 6.199], [9.115, 5.009, 10.038], [0.353, 7.018, 11.082], [9.995, 9.21, 8.883], [10.048, 8.117, 10.111], [1.278, 3.799, 11.077], [6.322, 9.556, 6.397], [4.019, 7.942, 6.815], [8.679, 4.283, 8.67], [5.182, 5.885, 10.19], [9.606, 6.614, 12.062], [1.177, 5.092, 6.68], [6.14, 9.698, 8.015], [0.122, 8.522, 5.835], [9.97, 9.211, 15.294], [4.744, 5.787, 8.677], [5.435, 4.437, 6.062], [9.903, 0.354, 8.933], [5.659, 5.852, 11.728], [5.652, 0.36, 5.736], [0.051, 3.935, 6.457], [2.319, 1.668, 16.365], [9.838, 3.474, 7.852], [5.223, 3.086, 10.196], [8.956, 8.503, 7.871], [1.382, 0.176, 10.485], [1.467, 9.652, 11.758], [6.231, 2.31, 9.232], [4.578, 7.365, 8.251], [5.369, 8.294, 5.983], [9.338, 4.465, 5.504], [6.445, 8.773, 12.182], [8.583, 6.984, 5.592], [2.973, 9.179, 6.724], [0.499, 2.735, 10.076], [1.333, 9.26, 6.681], [5.412, 1.902, 7.898], [2.863, 3.677, 10.893], [9.041, 8.372, 6.249], [5.473, 9.988, 12.656], [1.845, 1.586, 6.58], [7.861, 9.069, 12.961], [5.596, 4.886, 7.624], [4.295, 3.28, 11.483], [6.012, 10.035, 9.604], [3.397, 1.702, 6.17], [0.998, 5.45, 10.878], [3.217, 5.222, 8.363], [0.969, 8.95, 8.238], [6.674, 5.241, 5.363], [5.874, 7.288, 23.873], [0.506, 8.907, 20.216], [9.83, 5.549, 24.247], [7.96, 4.188, 18.359], [3.793, 8.126, 16.448], [8.904, 2.142, 20.591], [1.772, 9.045, 24.294], [4.576, 9.037, 24.243], [2.09, 3.79, 22.47], [9.871, 3.801, 22.283], [3.297, 8.995, 20.53], [3.296, 5.744, 20.641], [1.772, 5.54, 24.288], [7.346, 0.291, 22.482], [5.872, 0.288, 23.87], [7.018, 9.042, 24.3], [-0.303, 3.948, 20.152], [9.877, 0.292, 22.286], [7.597, 7.07, 19.187], [9.822, 2.052, 24.237], [2.096, 0.29, 22.479], [0.093, 1.127, 14.639], [4.627, 7.282, 22.285], [7.349, 7.295, 22.489], [7.306, 9.065, 18.792], [2.49, 8.214, 18.028], [5.826, -0.198, 18.077], [4.62, 3.787, 22.277], [1.766, 2.044, 24.289], [3.262, 0.446, 18.683], [4.79, 0.398, 20.028], [8.425, 0.342, 18.698], [1.716, 2.251, 18.322], [9.879, 7.306, 22.294], [0.786, -0.086, 17.611], [7.343, 3.796, 22.477], [3.21, 5.539, 22.76], [7.013, 2.042, 24.288], [8.461, 5.545, 22.773], [0.622, 3.794, 23.866], [9.709, 4.626, 17.106], [4.625, 0.284, 22.282], [8.535, 9.052, 20.605], [4.575, 5.533, 24.239], [4.706, 7.183, 20.074], [2.485, 9.381, 15.478], [9.534, 7.17, 20.03], [6.623, 5.716, 17.897], [4.571, 2.04, 24.236], [7.612, 8.701, 16.783], [9.727, 8.198, 18.172], [0.628, 7.295, 23.877], [0.623, 0.294, 23.871], [-0.382, 2.849, 18.374], [3.212, 9.041, 22.765], [7.018, 5.538, 24.298], [8.456, 2.045, 22.763], [5.5, 5.241, 19.609], [9.828, 9.053, 24.258], [3.207, 2.041, 22.759], [3.554, 1.985, 20.711], [3.134, 6.598, 15.492], [6.51, 2.046, 17.102], [7.591, 2.225, 18.745], [0.869, 4.659, 14.147], [5.868, 3.789, 23.865], [9.77, 0.225, 20.226], [8.465, 9.045, 22.777], [2.097, 7.293, 22.482], [3.954, 3.878, 20.109], [1.71, 3.658, 19.81], [5.786, 8.976, 20.206], [1.06, 0.919, 19.822], [4.886, 1.43, 15.372], [1.973, 9.555, 19.189], [4.843, 4.574, 12.365], [8.859, 5.433, 20.792], [-0.125, 5.612, 18.935], [1.283, 0.21, 15.851], [5.086, 7.28, 18.002], [0.213, 6.343, 16.179], [7.745, 0.315, 15.124], [1.829, 5.196, 15.554], [9.3, 7.828, 16.453], [1.562, 8.01, 11.559], [10.029, 2.982, 13.739], [8.236, 6.118, 16.626], [5.634, 4.527, 16.605], [1.303, 4.112, 17.009], [9.402, 3.526, 15.46], [0.959, 2.991, 12.468], [3.36, 3.925, 15.303], [4.272, 1.823, 12.21], [6.186, 0.246, 16.138], [6.031, 1.98, 19.901], [4.537, 3.039, 16.379], [8.867, 1.535, 13.014], [9.113, 10.343, 13.754], [5.22, 9.216, 15.631], [3.737, 3.134, 18.158]]}, "run_times": ["melt and quench of 2 cells with the learned potential PET-MAD, 64 runs (172 atoms): 3,466 to 6,627 s each on 4 vCPUs (AMD EPYC, Intel Xeon).", "r²SCAN relaxation, 128 runs (172 atoms): 137 to 808 s each on 16 vCPUs (AMD EPYC, Intel Xeon).", "HSE06 single point, 4 runs (172 atoms): 474 to 618 s each on 16 vCPUs (AMD EPYC)."]}